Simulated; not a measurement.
{"formula": "AgCuAl2Te4", "space_group": "I-4", "property": "Seebeck coefficient against doping and temperature", "of": {"carriers": "electrons"}, "method": {"name": "Boltzmann equation at a constant relaxation time, on r²SCAN's bands with spin–orbit coupling and without rVV10", "program": "The DFT code and BoltzTraP2 26.3.1"}, "notes": ["BoltzTraP2 interpolated the bands from 190 k-points that symmetry leaves distinct, and misses further points near the edges by about 1 meV.", "Each mass is that of one parabolic band with as many electrons and the same conductivity or Seebeck coefficient.", "The values without an axis are for grains of all orientations side by side.", "While one sign of carrier conducts, the coefficient depends on how the relaxation time changes with energy, and not on its length. The second set of values has scattering in proportion to the density of states, which in doped crystals missed measurements by more, nearly always falling short, and sometimes had the wrong sign.", "Doping only moves the Fermi level in the static crystal's bands, which is crude at 10²¹ per cm³. Phonon drag and polarons are left out, and whether the crystal can be so doped or so heated isn't calculated.", "The remaining notes are on the crystal's structure and ground state.", "r²SCAN+rVV10 puts Cu's and Ag's filled d levels too high, so such a compound's gap is typically 0.6 to 1.1 eV too narrow, and can close.", "With spin–orbit coupling a gap in r²SCAN+rVV10 is usually too narrow, so it needn't be nearer the real one than the gap without."], "caution": "Some of these results are doubtful; see the notes after them.", "values": {"net_doping_per_cm3": [1e+18, 1e+19, 1e+20, 1e+21], "seebeck_coefficient_microvolt_per_K": {"300 K": [-254, -103, -71, -55], "600 K": [-395, -227, -147, -96], "900 K": [-536, -352, -220, -126]}, "seebeck_coefficient_with_scattering_by_density_of_states_microvolt_per_K": {"300 K": [-197, -45, 6, 9], "600 K": [-288, -106, 9, 20], "900 K": [-373, -182, -30, 21]}, "seebeck_coefficient_by_axis_microvolt_per_K": {"a": {"300 K": [-254, -104, -73, -59], "600 K": [-398, -230, -151, -102], "900 K": [-543, -358, -226, -133]}, "c": {"300 K": [-253, -102, -66, -46], "600 K": [-389, -220, -137, -80], "900 K": [-521, -336, -203, -107]}}, "conductivity_over_relaxation_time_1e18_per_ohm_m_s": {"300 K": [0.17, 1.5, 9.8, 56], "600 K": [0.14, 1.3, 8.8, 52], "900 K": [0.096, 0.92, 7.3, 47]}, "conductivity_over_relaxation_time_by_axis_1e18_per_ohm_m_s": {"a": {"300 K": [0.18, 1.6, 10, 61], "600 K": [0.14, 1.3, 9.2, 57], "900 K": [0.1, 0.96, 7.8, 52]}, "c": {"300 K": [0.17, 1.5, 9.0, 47], "600 K": [0.13, 1.2, 7.9, 42], "900 K": [0.088, 0.84, 6.4, 36]}}, "undoped_seebeck_coefficient_microvolt_per_K": {"900 K": -432}, "undoped_seebeck_coefficient_with_scattering_by_density_of_states_microvolt_per_K": {"900 K": -782}, "undoped_seebeck_coefficient_by_axis_microvolt_per_K": {"a": {"900 K": -466}, "c": {"900 K": -360}}, "undoped_conductivity_over_relaxation_time_1e18_per_ohm_m_s": {"900 K": 0.00045}, "undoped_conductivity_over_relaxation_time_by_axis_1e18_per_ohm_m_s": {"a": {"900 K": 0.00046}, "c": {"900 K": 0.00044}}, "undoped_carriers_of_each_sign_per_cm3": {"900 K": 3400000000000000.0}, "fermi_level_above_the_conduction_band_bottom_eV": {"300 K": [0.0, 0.1, 0.26, 0.48], "600 K": [-0.09, 0.05, 0.23, 0.45], "900 K": [-0.23, -0.04, 0.16, 0.42]}, "conductivity_mass_in_electron_masses": {"300 K": [0.16, 0.18, 0.29, 0.5], "600 K": [0.2, 0.22, 0.32, 0.54], "900 K": [0.29, 0.31, 0.39, 0.6]}, "seebeck_mass_in_electron_masses": {"300 K": [0.15, 0.17, 0.53, 1.9], "600 K": [0.23, 0.28, 0.64, 1.7], "900 K": [0.47, 0.51, 0.82, 1.6]}, "highest_power_factor_over_relaxation_time_1e10_W_per_m_K2_s": {"300 K": 17, "600 K": 48, "900 K": 74}, "doping_at_that_power_factor_per_cm3": {"300 K": 1e+21, "600 K": 1e+21, "900 K": 1e+21}, "seebeck_coefficient_at_that_power_factor_microvolt_per_K": {"300 K": -55, "600 K": -96, "900 K": -126}, "with_a_coefficient_of_at_least_100_microvolt_per_K": {"highest_power_factor_over_relaxation_time_1e10_W_per_m_K2_s": {"300 K": 1.7, "600 K": 47}, "doping_at_that_power_factor_per_cm3": {"300 K": 1e+19, "600 K": 9e+20}, "seebeck_coefficient_at_that_power_factor_microvolt_per_K": {"300 K": -100, "600 K": -101}}, "gap_of_these_bands_eV": 1.47}, "structure": {"cell": {"a": 6.16, "c": 12.05}, "sites": [["Ag", "2a", 0, 0, 0], ["Cu", "2c", 0, 0.5, 0.25], ["Al", "2b", 0, 0, 0.5], ["Al", "2d", 0, 0.5, 0.75], ["Te", "8g", 0.2372, 0.2445, 0.3692]], "relaxed_in": "r²SCAN+rVV10", "starting_structure": "a calculated one from the Open Quantum Materials Database"}, "ground_state": {"method": "r²SCAN+rVV10", "program": "dft", "energy_above_hull_meV_per_atom": 7, "magnetic_order": "none"}, "notes_on_the_results": {"notes": ["The bands have a gap of 1.47 eV, against a gap of 1.62 eV without spin–orbit coupling.", "Within 0.3 eV of their bottom, the conduction bands have minima at Γ (one valley) and at the zone-boundary point k = (0.5, 0.5, 0) (2 valleys, 0.18 eV higher). Here k is in the reciprocal axes of the conventional cell. Valleys with a barrier of under 15 meV between them count as one.", "The undoped values hang on the gap, and the coefficient above all on the assumption that electrons and holes have the same relaxation time. At 900 K they hold only for a perfect crystal, since a real one's defects can outnumber so few carriers. At 300 and 600 K the gap is too wide for the sums to give them.", "The highest power factor is sought among the dopings of 10¹⁷ to 10²¹ per cm³ that give the coefficient the carriers' own sign, and leave the Fermi level within 0.5 eV of the gap. At 300, 600 and 900 K it is still rising at one of those limits. At 300 and 600 K its coefficient is under 100 μV/K in size, so the carriers' own conduction of heat would leave a poor thermoelectric."], "on_the_method": {"known_error": "In our only tests with gaps over 1 eV in r²SCAN, on three oxides and TiCoSb, whose gaps reach 2.2 eV, it fell short of all 14 measured coefficients, typically by a third."}}, "run_times": {"this_property": ["r²SCAN single point, 2 runs (8 atoms): 10 s (36 k-points) and 19 s (200 k-points) on 4 vCPUs (AMD EPYC).", "r²SCAN single point with band energies, 2 runs (8 atoms, 36 k-points): 14 s (bands at 18 k-points) and 20 s (bands at 62 k-points) on 4 vCPUs (AMD EPYC).", "r²SCAN+SOC single point with band energies, 3 runs (8 atoms, 36 k-points): from 23 s (bands at 66 k-points) to 43 s (bands at 115 k-points) on 16 vCPUs (AMD EPYC), summing to 93 s.", "r²SCAN+SOC single point with band energies (8 atoms, 36 k-points, bands at 7 k-points): 30 s on 4 vCPUs (AMD EPYC).", "BoltzTraP2, band interpolation and Boltzmann transport (8 atoms, 18 bands, 190 irreducible k-points): 11 s on 4 vCPUs (AMD EPYC).", "BoltzTraP2, band interpolation and search for valleys (8 atoms, 18 bands, 190 irreducible k-points): 7 s on 4 vCPUs (AMD EPYC).", "Together these used 32 vCPU-minutes."]}}